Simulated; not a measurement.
{"formula": "Ag15ZnIn4", "space_group": "P4/mmm", "property": "plasma frequency and Fermi velocity", "method": {"name": "r²SCAN", "program": "The DFT code and BoltzTraP2 26.3.1", "known_error": "In our tests on 28 metals, its plasma frequencies missed the measured ones by 13% in the median and were mostly too high, most of all in the magnets Fe and FeSn, at 1.7 and 2.6 times the measured."}, "notes": ["BoltzTraP2 interpolated the bands from 7168 irreducible k-points. The sums over the Fermi surface are at 300 K, without spin–orbit coupling. The plasma frequency is Drude's, unscreened. All electrons are taken to have one mean free path λ, which isn't calculated. Correlations that make electrons heavier are left out."], "structure": {"cell": {"a": 4.167, "c": 20.718}, "sites": [["Ag", "1a", 0, 0, 0], ["Ag", "2e", 0, 0.5, 0.5], ["Ag", "2g", 0, 0, 0.1942], ["Ag", "2g", 0, 0, 0.3981], ["Ag", "4i", 0, 0.5, 0.0926], ["Ag", "4i", 0, 0.5, 0.296], ["Zn", "1c", 0.5, 0.5, 0], ["In", "2h", 0.5, 0.5, 0.1942], ["In", "2h", 0.5, 0.5, 0.3978]], "relaxed_in": "r²SCAN", "starting_structure": "a calculated one from the Alexandria database"}, "values": {"plasma_frequency_eV": 7.63, "rms_fermi_velocity_1e5_m_per_s": 11.8, "resistivity_times_mean_free_path_1e-16_ohm_m2": 10.5, "lowest_plasma_frequency_eV": 7.17, "highest_plasma_frequency_eV": 7.84, "resistivity_times_mean_free_path_along_best_axis_1e-16_ohm_m2": 9.9, "resistivity_times_mean_free_path_along_worst_axis_1e-16_ohm_m2": 12.0}, "ground_state": {"method": "r²SCAN", "program": "dft", "energy_above_hull_meV_per_atom": 15, "magnetic_order": "none"}, "notes_on_the_results": {"notes": ["The plasma frequency is 7.84 eV in the ab plane and 7.17 along c, with a root mean square of 7.63. On their own k-mesh, these sums have 0.29 states per eV and atom at the Fermi level.", "The resistivity times λ is 9.90 × 10⁻¹⁶ Ω m² in the ab plane and 12.0 along c, with a harmonic mean of 10.5."]}, "run_times": {"this_property": ["r²SCAN single point with band energies, 35 runs (20 atoms, 128 k-points): from 9 s (bands at 40 k-points) to 2.2 min (bands at 429 k-points) on 16 vCPUs, summing to 35 min.", "BoltzTraP2, band interpolation and Boltzmann transport, 6 runs (20 atoms, 13 bands): from 9 s (40 irreducible k-points) to 73 s (2,640 irreducible k-points) on 4 vCPUs (AMD EPYC), summing to 2.7 min.", "BoltzTraP2, band interpolation and Boltzmann transport (20 atoms, 13 bands, 7,168 irreducible k-points): 4.2 min on 32 vCPUs (Intel Xeon).", "Together these used 12 vCPU-hours."]}}